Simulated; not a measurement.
{"property": "XPS core-level shifts at a defect", "host": "germanium", "formula": "Ge", "space_group": "Fd-3m", "defect": "Rh on a site of Ge", "symbol": "Rh_Ge(-1)", "charge": -1, "series": ["Core-level shifts of the host's atoms around a guest on a site of Ge in germanium"], "method": "Every value is calculated by DFT, and not measured, in the plane-wave PAW program VASP 6.6.1. The cell has 216 sites, on the measured lattice (at 298 K, doi:10.1107/S0021889875010965), with one mean-value k-point, a cutoff of 410 eV, a finer grid for the density than usual and the PAW files Ge_GW and Rh_pv. The Ge that gets a hole has Ge_d_GW instead, whose d shell is in the valence, both with the hole and without, but not in the relaxation or the table of atoms. The start is the lowest state of this charge in an earlier search of many sites, shapes and spins, in r²SCAN and HSE06. Its relaxation is in the meta-GGA r²SCAN, as a closed shell. That state's bonds, charges and core levels are used to choose at most three atoms, within 5.5 Å of the defect. On that structure, r²SCAN, the screened hybrid HSE06 and the GGA PBEsol give each one's binding energy as the difference of two total energies (ΔSCF), without and with a whole core hole. Its electron leaves the cell, the valence electrons relax, and the atoms and the other core electrons are held. The hole has no spin, and there is no spin–orbit coupling. Such an energy holds a constant of the PAW file, so only its shift is given, from a reference in the same supercell. Our own code aligns each cell with the perfect one by its far atoms' core levels, and takes out the potential of a charged defect's images, as Kumagai and Oba's point charges (Phys. Rev. B 89, 195205) in the crystal's calculated static permittivity. Bader charges are from critic2, with the smooth valence density summed in the whole density's basins, so they can differ from all-electron ones. The warm-ups start from neutral atoms' density, which in a charged cell draws a harmless warning from VASP's mixer (BRMIX).", "definitions": "A positive shift is to a higher binding energy. It's that between two peaks of one sample, with one Fermi level, in the limit of few defects. A defect that moves the Fermi level also moves all the peaks together, which isn't counted. A charged defect's own potential is counted, with no screening by free carriers or by a nearby defect of the other sign. The initial-state part is from the Kohn–Sham core level in the ground state, and the screening part is the rest, which is negative where the electrons screen the hole better than at the reference. The final state is the one that an SCF with a closed shell reached, and there are no satellites, widths or intensities. Few atoms lie beside a dilute defect, so a shift doesn't show that its peak could be seen. A small v is a vacancy.", "lab_check": "This method missed its lab check, whose mark was a mean miss of 25%. On 36 shifts of a host's atom with one or two known bonds changed, r²SCAN's mean miss was 0.63 eV, or 56% of the measured shifts' mean size (59% in HSE06 and 52% in PBEsol). Of the 34 that were measured at 0.3 eV or more, it gave 33 the right sign and 1 almost no shift, but it gave the smaller shift of Si–H in silicon the wrong sign. All are lines of O, C, Si, Ge or As, so no metal's line was checked, and none was measured at a lone defect in a bulk crystal. They are of the same bond at a surface, at an interface or in a film, where its strain, screening and charge differ. Our shift was too large in 13 of the 14 where our defect was charged (mostly O–H), and too small in 15 of the 22 where it was neutral. On 6 shifts between two forms of a guest, mostly in heavily doped or implanted samples, r²SCAN's mean miss was 2.55 eV (89%), with every sign right. Most of that miss is from two shifts in SiO₂ between forms of opposite charge, which it made about 2.5 times too large.", "known_error": "In our tests in r²SCAN, a cell about twice as large moved 35 shifts at 16 charged defects by a mean 0.02 eV (1.5% of their mean size) and at most 0.08, and 12 shifts at 6 neutral ones by a mean 0.04 eV (6%) and at most 0.15, at a deep defect in silicon. A cutoff of 600 eV with harder PAW files for the light elements moved 20 shifts by a mean 0.01 eV (0.7%). Like atoms' core levels in the perfect cells differ by up to 0.04 eV, and mostly by under 0.01, so a shift of under 0.1 eV means little. Searching 47 defects again, with three times the random moves, found a state that was over 0.1 eV lower at 5 of their 154 stable charges (3%), all in oxides.", "notes": ["Rh's own line isn't given, as this defect is the reference for Rh's other forms in this crystal.", "With one k-point, atoms that should be alike beside a deep defect in silicon can differ in their places and shifts, and the most shifted of them is the one given. This host's narrow gap probably gives it the same error."], "lines": [{"line": "Ge 2p", "atom": "Ge3", "which": "the Ge whose bonds the defect changes most, or one of several such, which is on or near a site of its own, 2.3 Å from the nearest part of the defect", "neighbours_in_r²SCAN": "1 Rh at 2.34 Å and 3 Ge at 2.47 to 2.49 Å", "Bader_charge_in_r²SCAN_e": 0.22, "against": "the line of Ge in the perfect crystal", "note": "With the hole the far atoms feel only part of the charge that they do of a hole in the perfect crystal (73% in PBEsol). So some charge may have fallen towards that hole, or another final state may lie close by, and this shift is less sure.", "shift_eV": {"r²SCAN": -0.4, "HSE06": -0.34, "PBEsol": -0.4}, "agreement_between_methods": "The three methods agree on the sign. They span 0.06 eV, or 16% of their mean size.", "parts_in_r²SCAN_eV": {"initial_state": -0.37, "screening": -0.03}, "alignment_and_images_included_in_r²SCAN_eV": -0.15, "reference_sites_in_r²SCAN": [{"neighbours": "4 Ge at 2.45 Å", "Bader_charge_e": 0.0}]}, {"line": "Ge 2p", "atom": "Ge5", "which": "of the Ge at and around the defect, the one with the largest initial-state shift, which is on or near a site of its own, 2.4 Å from the nearest part of the defect", "neighbours_in_r²SCAN": "1 Rh at 2.36 Å and 3 Ge at 2.40 to 2.47 Å", "Bader_charge_in_r²SCAN_e": 0.03, "against": "the line of Ge in the perfect crystal", "shift_eV": {"r²SCAN": -0.86, "HSE06": -0.87, "PBEsol": -0.78}, "agreement_between_methods": "The three methods agree on the sign. They span 0.09 eV, or 11% of their mean size.", "parts_in_r²SCAN_eV": {"initial_state": -0.79, "screening": -0.07}, "alignment_and_images_included_in_r²SCAN_eV": -0.15, "reference_sites_in_r²SCAN": [{"neighbours": "4 Ge at 2.45 Å", "Bader_charge_e": 0.0}]}], "structure_in_r²SCAN": {"shape": "One Rh lies on a 4-fold site of Ge, with 4 Ge at 2.33 to 2.36 Å.", "largest_force_eV_per_Å": 0.03, "triplet_above_the_closed_shell_at_this_structure_and_k_point_eV": 0.51, "primitive_cell_Å": ["0.0000 2.8289 -2.8289", "-2.8285 -2.8288 0.0000", "0.0000 2.8289 2.8289"], "supercell_matrix": [[3, 6, 3], [3, 0, 3], [3, 0, -3]], "nearest_image_Å": 17}, "run_times": ["r²SCAN relaxation in VASP, with core levels and a triplet's single point (216 atoms): 1,817 s on 16 vCPUs (AMD EPYC).", "r²SCAN relaxation of the perfect cell in VASP, with core levels (216 atoms): 403 s on 16 vCPUs (AMD EPYC).", "r²SCAN single point in VASP, and its Bader charges in critic2, 2 runs (216 atoms): 897 to 1,071 s each on 16 vCPUs (AMD EPYC).", "r²SCAN single points without a core hole and with each, in VASP, from a semilocal warm-up, 3 runs (216 atoms): 905 to 1,184 s each on 16 vCPUs (AMD EPYC).", "HSE06 single point without a core hole, in VASP, from a semilocal warm-up, 4 runs (216 atoms): 1,335 to 2,876 s each on 16 vCPUs (AMD EPYC, Intel Xeon).", "HSE06 single point with a core hole, in VASP, from a semilocal warm-up, 3 runs (216 atoms): 1,995 to 2,266 s each on 16 vCPUs (AMD EPYC, Intel Xeon).", "PBEsol single points without a core hole and with each, in VASP, from a semilocal warm-up, 3 runs (216 atoms): 376 to 497 s each on 16 vCPUs (AMD EPYC).", "PBEsol single point without a core hole, in VASP, from a semilocal warm-up (216 atoms): 180 s on 16 vCPUs (AMD EPYC)."]}